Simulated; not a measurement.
{"formula": "ScH2", "space_group": "Fm-3m", "property": "orbital make-up of the electronic states", "method": {"name": "r²SCAN, with Löwdin's projections of the states", "program": "our DFT code", "known_error": "In our tests on 61 crystals, our DFT code and VASP agreed within 0.05 eV on a centre and 1 point on a share nine times in ten, but another choice of orbitals often changes a share by 10 to 60% of itself, and typically moves a centre by 0.1 eV, or by 0.3 for an early metal's d and 0.7 for a metal's p."}, "notes": ["Our DFT code projects the states on free atoms' orbitals, made orthogonal by Löwdin's method, and our own script averages over energy, so counts and shares are approximate.", "A shell's centre is the mean energy of the middle 80% of its filled states, over all its element's atoms, and its marks are the means around their 10% and 90% points. Its count includes its share of the bonds, so a formally empty shell has one too.", "Energies are from the Fermi level, and states are counted down to −12 eV, or −17 for Sc 3d. A shell may have gaps between its marks, so its centre is a mean and needn't be a level. Weight in a distant band can pull a mark far out, and the centre too.", "Densities of states are of both spins, and are converged to about 5%, except beside narrow peaks and in dips. Those at the Fermi level are averaged over about 0.1 eV, so beside a steep edge they take in its tail.", "The rest of the states lies in shells that aren't named, such as most elements' outer s, or in no orbital, as between the atoms. Most metals' empty p shells aren't projected on, so their neighbours' counts and shares take in part of that weight.", "The d shell of Sc is wide enough to take in part of the neighbours' states, so its weight in the filled states and at the Fermi level can be too high."], "structure": {"cell": {"a": 4.763}, "sites": [["Sc", "4a", 0, 0, 0], ["H", "8c", 0.25, 0.25, 0.25]], "relaxed_in": "r²SCAN", "starting_structure": "a measured one from the Crystallography Open Database"}, "values": {"filled_shells": {"Sc 3d": {"electrons_per_atom": 2.0, "centre_eV": -2.95, "lower_mark_eV": -5.9, "upper_mark_eV": -0.3}, "H 1s": {"electrons_per_atom": 1.2, "centre_eV": -5.45, "lower_mark_eV": -7.4, "upper_mark_eV": -4.0}}, "states_at_the_fermi_level_per_eV_per_atom": 0.22, "mean_states_per_eV_per_atom_in_ranges_from_the_fermi_level": {"−1.5 to 0 eV": 0.21, "−0.3 to 0 eV": 0.23, "0 to 0.3 eV": 0.22, "0 to 1.5 eV": 0.32}, "shares_at_the_fermi_level_percent": {"Sc 3d": 92, "H 1s": 1, "the rest": 7}, "states_at_the_fermi_level_per_eV_per_atom_of_its_element": {"Sc 3d": 0.61, "H 1s": 0.004}}, "ground_state": {"method": "r²SCAN", "program": "our DFT code", "energy_above_hull_meV_per_atom": 0, "magnetic_order": "none"}, "notes_on_the_results": {"notes": ["Within 1.5 eV of the Fermi level the density of states, per eV and atom and averaged over about 0.1 eV, is highest (0.64) at +1.25 eV. Within 1.5 eV of the Fermi level it is lowest (0.097) at the lower end of that range."]}, "run_times": {"this_property": ["Our DFT code, r²SCAN single point with density of states (3 atoms, 13×13×13 k-mesh, 24×24×24 k-mesh for the density of states): 3 s on 4 vCPUs (AMD EPYC)."]}}